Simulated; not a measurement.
{"formula": "Cu8Ag", "space_group": "Immm", "property": "orbital make-up of the electronic states", "method": {"name": "r²SCAN, with Löwdin's projections of the states", "program": "our DFT code", "known_error": "In our tests on 61 crystals, our DFT code and VASP agreed within 0.05 eV on a centre and 1 point on a share nine times in ten, but another choice of orbitals often changes a share by 10 to 60% of itself, and typically moves a centre by 0.1 eV, or by 0.3 for an early metal's d and 0.7 for a metal's p."}, "notes": ["Our DFT code projects the states on free atoms' orbitals, made orthogonal by Löwdin's method, and our own script averages over energy, so counts and shares are approximate.", "A shell's centre is the mean energy of the middle 80% of its filled states, over all its element's atoms, and its marks are the means around their 10% and 90% points. Its count includes its share of the bonds, so a formally empty shell has one too.", "Energies are from the Fermi level, and states are counted down to −12 eV. A shell may have gaps between its marks, so its centre is a mean and needn't be a level. Weight in a distant band can pull a mark far out, and the centre too.", "Densities of states are of both spins, and are converged to about 5%, except beside narrow peaks and in dips. Those at the Fermi level are averaged over about 0.1 eV, so beside a steep edge they take in its tail."], "caution": "Some of these results are doubtful; see the notes after them.", "structure": {"cell": {"a": 2.611, "b": 3.518, "c": 23.786}, "sites": [["Cu", "4i", 0, 0, 0.117], ["Cu", "4i", 0, 0, 0.2234], ["Cu", "4i", 0, 0, 0.3295], ["Cu", "4i", 0, 0, 0.4348], ["Ag", "2a", 0, 0, 0]], "relaxed_in": "r²SCAN", "starting_structure": "a calculated one from the Open Quantum Materials Database"}, "values": {"filled_shells": {"Cu 3d": {"electrons_per_atom": 9.8, "centre_eV": -2.93, "lower_mark_eV": -4.5, "upper_mark_eV": -1.8}, "Ag 4d": {"electrons_per_atom": 9.8, "centre_eV": -5.29, "lower_mark_eV": -6.6, "upper_mark_eV": -3.1}}, "states_at_the_fermi_level_per_eV_per_atom": 0.28, "mean_states_per_eV_per_atom_in_ranges_from_the_fermi_level": {"−1.5 to 0 eV": 0.33, "−0.3 to 0 eV": 0.3, "0 to 0.3 eV": 0.27, "0 to 1.5 eV": 0.26}, "shares_at_the_fermi_level_percent": {"Cu 3d": 30, "Ag 4d": 2, "the rest": 68}, "states_at_the_fermi_level_per_eV_per_atom_of_its_element": {"Cu 3d": 0.097, "Ag 4d": 0.046}}, "ground_state": {"method": "r²SCAN", "program": "our DFT code", "energy_above_hull_meV_per_atom": 45, "magnetic_order": "none"}, "notes_on_the_results": {"notes": ["Within 1.5 eV of the Fermi level the density of states, per eV and atom and averaged over about 0.1 eV, is highest (0.65) at the lower end of that range. Within 1.5 eV of the Fermi level it is lowest (0.24) at the upper end of that range.", "The rest of the states lies in shells that aren't named, such as most elements' outer s, or in no orbital, as between the atoms. At the Fermi level it is so large that the named shells are a poor description. Most metals' empty p shells aren't projected on, so their neighbours' counts and shares take in part of that weight."]}, "run_times": {"this_property": ["Our DFT code, r²SCAN single point with density of states (9 atoms, 14×14×14 k-mesh, 25×25×25 k-mesh for the density of states): 1.9 min on 16 vCPUs (Intel Xeon)."]}}